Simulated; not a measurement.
{"formula": "Na6TlCl8", "space_group": "Fm-3m", "property": "refractive index and optical absorption", "method": {"name": "r²SCAN+rVV10 by independent particles, moved to HSE06's gap, without excitons, local fields, phonons or spin–orbit coupling", "program": "dft", "known_error": "We have no test on magnets, and in our tests on 54 other crystals with direct gaps over 1.2 eV, it missed the refractive index measured below the gap by 3% on average."}, "notes": ["The onsets share the error of HSE06's gap. We have no test on such magnets, and in our tests on 44 magnetic insulators of 3d metals HSE06 missed the measured gap by 0.7 eV on average.", "The remaining notes are on the crystal's structure and ground state.", "r²SCAN+rVV10 can choose the wrong magnetic order, or give one to a crystal that really has none."], "caution": "Some of these results are doubtful; see the notes after them.", "structure": {"cell": {"a": 11.194}, "sites": [["Na", "24d", 0, 0.25, 0.25], ["Tl", "4a", 0, 0, 0], ["Cl", "8c", 0.25, 0.25, 0.25], ["Cl", "24e", 0.2515, 0, 0]], "relaxed_in": "r²SCAN+rVV10", "starting_structure": "a calculated one from the Alexandria database"}, "values": {"refractive_index_at_long_wavelengths": 2.0, "electronic_permittivity": 3.99, "refractive_index_at_589_nm": 1.71, "abbe_number": null, "onset_of_direct_absorption_at_1_per_μm_eV": 1.02, "onset_above_band_gap_eV": 0.32, "onset_of_direct_absorption_at_10_per_μm_eV": 1.02, "direct_absorption_at_589_nm_per_μm": 0, "efficiency_of_an_ideal_solar_cell_0.5_μm_thick_by_direct_absorption_percent": 4.8}, "ground_state": {"method": "r²SCAN+rVV10", "program": "dft", "energy_above_hull_meV_per_atom": 45, "magnetic_order": "antiferromagnetic"}, "notes_on_the_results": {"notes": ["Every transition is moved up by 0.57 eV, which makes the least direct gap 1.02 eV, as in HSE06. The band gap in HSE06 is 0.70 eV, and without phonons nothing is absorbed between the two.", "The transition across r²SCAN+rVV10's least direct gap is weak: its Kane energy 2|p|²/m is 0.33 eV, as a mean over polarisations. The first transition at that point whose mean Kane energy is 1 eV or more lies 2.82 eV higher. But absorption is strong just above that gap, so the transition across the least direct gap doesn't describe the edge.", "Up to 8 eV, the mean ε₂, smoothed by 0.1 eV, has peaks of 1.6 at 3.7 eV, 1.3 at 4.7 eV, 0.68 at 5.4 eV and 1.1 at 5.9 eV.", "The mean index rises by 0.1379 from 656 to 486 nm, for an Abbe number of 5.2, which doesn't count, since the crystal absorbs at or near those wavelengths.", "Sunlight (AM1.5G) offers 60.8 mA/cm² above the band gap of 0.70 eV, of which a film 500 nm thick on a mirror, with no reflection at its front, absorbs 13.7 by direct transitions. With only the radiative loss of a perfect absorber with that gap, a film's efficiency would be 4.8%. With so indirect a gap a real film also absorbs with a phonon's help, as silicon does, and could be far more efficient. That is as uncertain as the absorption near the edge.", "The shift exceeds the gap that it corrects, so the strength of the absorption near the edge is uncertain. Where that absorption is strong, the index is uncertain too, even at long wavelengths. In a magnet one shift for all transitions is crude, and those within an ion's own shell, which colour many such crystals, are missing. Its magnetic order, with its orbitals, has less symmetry than the given structure, and so adds to any difference between polarisations. Domains, or warmth, would average that part out. If p, d or f levels of Tl form a band edge, spin–orbit coupling mixes them, which can brighten a weak or forbidden transition, though not one that parity forbids.", "The order of its spins splits polarisations that the given structure makes alike, so the spread of the onsets is unsure, and the birefringence may owe something to that order.", "The remaining notes are on the crystal's structure and ground state.", "In r²SCAN+rVV10, a gap as narrow as this crystal's is often half the real one, or less.", "By the formula's charges, its Tl has a partly filled s shell, so in the real crystal those ions may split into two valences, and have no moments. In our tests the lowest forms of BaBiO₃, SrBiO₃ and BiO₂ had two Bi sites and no moments."]}, "run_times": {"this_property": ["HSE06 single point with band energies (30 atoms, 18 k-points, bands at 6 k-points, spin-polarised): 73 s on 32 vCPUs (Intel Xeon).", "r²SCAN+rVV10 single point with independent-particle optics (30 atoms, 216 k-points, 252 bands, k·p interpolation between the k-points, spin-polarised): 6.0 min on 16 vCPUs (Intel Xeon).", "r²SCAN+rVV10 single point with independent-particle optics (30 atoms, 216 k-points, 1 k-point for the optics, 37 empty bands, spin-polarised): 70 s on 16 vCPUs (Intel Xeon).", "Together these used 2.6 vCPU-hours."]}}